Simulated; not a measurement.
{"material": "amorphous Ge₀.₇Al₀.₃O₁.₈₅ on GaN", "family": "amorphous insulators on GaN and silicon carbide", "design": {"channel": "GaN", "host": "Ge", "guest": "Al", "share": 0.3, "nitrogen": 0}, "what": "one periodic stack of amorphous Ge₀.₇Al₀.₃O₁.₈₅ and GaN(0001), with two interfaces", "formula": "Al12Ga120Ge28H18N120O83", "method": "Quenched from the melt with the learned potential PET-MAD, and partly relaxed in r²SCAN with the channel's inner planes held. The barriers use this stack's line-up, HSE06 edges for the channel, and dielectric-dependent PBE0 edges for the vibrating glass. The channel is two mirrored halves, whose backs are capped with hydrogen and face each other across a gap.", "check_against_measurements": {"summary": "Barriers for holes were compared with 18 photoemission values from three groups, mostly of simple oxides on GaN. A change of insulator within one group's values was 0.63 eV off, against 1.03 eV for predicting no change, but among the metal oxides alone it was hardly better than predicting no change. Barriers for electrons failed the same check (1.6 eV off, no better than no change), and oxynitrides, the interface's own dipole and the other properties are unchecked.", "properties": {"barrier for holes": {"bar": "missed, with an error in a change of 0.63 eV, where 0.5 was allowed and predicting no change gives 1.03", "least_change_taken_as_resolved": "0.65 eV"}}, "failed": {"barrier for electrons": "an error in a change of 1.63 eV, against a bar of 0.50 and 1.60 for predicting no change"}}, "known_limit": "Against 12 measured cases on GaN and SiC, ten of this method's conduction edges were within about 0.8 eV, as often high as low. MgO's was about 3 eV too low, and that of an oxide of Al and Ti 1.5 eV too high. So a change in the barrier for electrons between insulators was no better than predicting none.", "caveats": ["By our own rule, a cell is partly crystallised if its cations' strongest Bragg peak is over half a perfect crystal's. Glassy ones have 0.15 to 0.4 of it, and some lie between.", "The hybrid's gaps of these glasses can miss those of real films by about 2 eV either way. Silica's is 9.9 eV against a measured 8.9 (Afanas'ev and Stesmans, 2000), and MgO's barriers on GaN are 2.3 eV for holes and 0.1 for electrons, against a measured 1.2 and 2.8 (Supardan and colleagues, 2019)."], "quench_ps": 14.1, "partly_crystallised": false, "strongest_bragg_peak_of_the_cations": 0.348, "barriers_ev": {"electrons": 2.348, "holes": 1.257}, "r2scan_gap_at_one_k_point_ev": 1.437, "largest_force_left_ev_angstrom": 0.065, "structure_from_learned_potential": {"lattice_angstrom": [[9.567, 5.524, 0.0], [-9.567, 5.524, 0.0], [0.0, 0.0, 47.143]], "sites_fractional": [["Ga", 0.0112, 0.4998, 0.5976], ["Ga", 0.1741, 0.8357, 0.5955], ["Ga", 0.9995, 0.998, 0.5908], ["Ga", 0.1651, 0.333, 0.5963], ["Ga", 0.3335, 0.6679, 0.5973], ["Ga", 0.3378, 0.1699, 0.5923], ["Ga", 0.501, 0.5028, 0.5934], ["Ga", 0.6693, 0.8329, 0.593], ["Ga", 0.5059, 0.002, 0.5956], ["Ga", 0.6652, 0.3333, 0.5965], ["Ga", 0.8369, 0.6672, 0.5947], ["Ga", 0.834, 0.1671, 0.5939], ["N", 0.1694, 0.6682, 0.5816], ["N", 0.3409, 0.0041, 0.5814], ["N", 0.1677, 0.1683, 0.5812], ["N", 0.3301, 0.5005, 0.5825], ["N", 0.5027, 0.8343, 0.5817], ["N", 0.5031, 0.3367, 0.58], ["N", 0.6699, 0.6679, 0.5806], ["N", 0.8339, 0.0006, 0.5799], ["N", 0.667, 0.1687, 0.5816], ["N", 0.8392, 0.4984, 0.5842], ["N", 0.006, 0.8329, 0.5809], ["N", 0.0008, 0.3316, 0.5816], ["Ga", 0.167, 0.6665, 0.5406], ["Ga", 0.3345, 0.0, 0.54], ["Ga", 0.1672, 0.168, 0.5396], ["Ga", 0.3323, 0.5004, 0.5406], ["Ga", 0.4996, 0.8332, 0.5403], ["Ga", 0.5011, 0.334, 0.5394], ["Ga", 0.6672, 0.6668, 0.5395], ["Ga", 0.8328, 0.0003, 0.539], ["Ga", 0.6659, 0.1669, 0.5402], ["Ga", 0.8346, 0.4991, 0.5413], ["Ga", 0.0012, 0.8324, 0.5397], ["Ga", 0.0004, 0.3336, 0.5403], ["N", 0.0, 0.5, 0.5265], ["N", 0.1667, 0.8333, 0.5265], ["N", 0.0, 0.0, 0.5265], ["N", 0.1667, 0.3333, 0.5265], ["N", 0.3333, 0.6667, 0.5265], ["N", 0.3333, 0.1667, 0.5265], ["N", 0.5, 0.5, 0.5265], ["N", 0.6667, 0.8333, 0.5265], ["N", 0.5, 0.0, 0.5265], ["N", 0.6667, 0.3333, 0.5265], ["N", 0.8333, 0.6667, 0.5265], ["N", 0.8333, 0.1667, 0.5265], ["Ga", 0.0, 0.5, 0.485], ["Ga", 0.1667, 0.8333, 0.485], ["Ga", 0.0, 0.0, 0.485], ["Ga", 0.1667, 0.3333, 0.485], ["Ga", 0.3333, 0.6667, 0.485], ["Ga", 0.3333, 0.1667, 0.485], ["Ga", 0.5, 0.5, 0.485], ["Ga", 0.6667, 0.8333, 0.485], ["Ga", 0.5, 0.0, 0.485], ["Ga", 0.6667, 0.3333, 0.485], ["Ga", 0.8333, 0.6667, 0.485], ["Ga", 0.8333, 0.1667, 0.485], ["N", 0.1667, 0.6667, 0.4714], ["N", 0.3333, 1.0, 0.4714], ["N", 0.1667, 0.1667, 0.4714], ["N", 0.3333, 0.5, 0.4714], ["N", 0.5, 0.8333, 0.4714], ["N", 0.5, 0.3333, 0.4714], ["N", 0.6667, 0.6667, 0.4714], ["N", 0.8333, 1.0, 0.4714], ["N", 0.6667, 0.1667, 0.4714], ["N", 0.8333, 0.5, 0.4714], ["N", 0.0, 0.8333, 0.4714], ["N", 1.0, 0.3333, 0.4714], ["Ga", 0.1667, 0.6667, 0.4299], ["Ga", 0.3333, 1.0, 0.4299], ["Ga", 0.1667, 0.1667, 0.4299], ["Ga", 0.3333, 0.5, 0.4299], ["Ga", 0.5, 0.8333, 0.4299], ["Ga", 0.5, 0.3333, 0.4299], ["Ga", 0.6667, 0.6667, 0.4299], ["Ga", 0.8333, 1.0, 0.4299], ["Ga", 0.6667, 0.1667, 0.4299], ["Ga", 0.8333, 0.5, 0.4299], ["Ga", 0.0, 0.8333, 0.4299], ["Ga", 1.0, 0.3333, 0.4299], ["N", 0.0, 0.5, 0.4163], ["N", 0.1667, 0.8333, 0.4163], ["N", 0.0, 0.0, 0.4163], ["N", 0.1667, 0.3333, 0.4163], ["N", 0.3333, 0.6667, 0.4163], ["N", 0.3333, 0.1667, 0.4163], ["N", 0.5, 0.5, 0.4163], ["N", 0.6667, 0.8333, 0.4163], ["N", 0.5, 0.0, 0.4163], ["N", 0.6667, 0.3333, 0.4163], ["N", 0.8333, 0.6667, 0.4163], ["N", 0.8333, 0.1667, 0.4163], ["Ga", 0.0, 0.5, 0.3748], ["Ga", 0.1667, 0.8333, 0.3748], ["Ga", 0.0, 0.0, 0.3748], ["Ga", 0.1667, 0.3333, 0.3748], ["Ga", 0.3333, 0.6667, 0.3748], ["Ga", 0.3333, 0.1667, 0.3748], ["Ga", 0.5, 0.5, 0.3748], ["Ga", 0.6667, 0.8333, 0.3748], ["Ga", 0.5, 0.0, 0.3748], ["Ga", 0.6667, 0.3333, 0.3748], ["Ga", 0.8333, 0.6667, 0.3748], ["Ga", 0.8333, 0.1667, 0.3748], ["N", 0.1667, 0.6667, 0.3612], ["N", 0.3333, 1.0, 0.3612], ["N", 0.1667, 0.1667, 0.3612], ["N", 0.3333, 0.5, 0.3612], ["N", 0.5, 0.8333, 0.3612], ["N", 0.5, 0.3333, 0.3612], ["N", 0.6667, 0.6667, 0.3612], ["N", 0.8333, 1.0, 0.3612], ["N", 0.6667, 0.1667, 0.3612], ["N", 0.8333, 0.5, 0.3612], ["N", 0.0, 0.8333, 0.3612], ["N", 1.0, 0.3333, 0.3612], ["H", 0.3333, 1.0, 0.3396], ["H", 0.1667, 0.1667, 0.3396], ["H", 0.3333, 0.5, 0.3396], ["H", 0.5, 0.8333, 0.3396], ["H", 0.6667, 0.6667, 0.3396], ["H", 0.6667, 0.1667, 0.3396], ["H", 0.8333, 0.5, 0.3396], ["H", 0.0, 0.8333, 0.3396], ["H", 1.0, 0.3333, 0.3396], ["Ga", 0.0057, 0.5053, 0.0001], ["Ga", 0.1656, 0.8333, 0.0006], ["Ga", 0.0027, 0.9993, 0.0013], ["Ga", 0.1657, 0.3313, 0.0007], ["Ga", 0.3328, 0.6698, 0.9978], ["Ga", 0.3329, 0.1711, 0.0001], ["Ga", 0.5066, 0.5071, 0.0007], ["Ga", 0.6637, 0.8315, 0.0005], ["Ga", 0.5007, 0.9981, 0.0011], ["Ga", 0.665, 0.3339, 0.0022], ["Ga", 0.8376, 0.6715, 0.0013], ["Ga", 0.8311, 0.1683, 0.0017], ["N", 0.1671, 0.6682, 0.0145], ["N", 0.3339, 0.0034, 0.0124], ["N", 0.1676, 0.1684, 0.0145], ["N", 0.334, 0.5007, 0.0119], ["N", 0.4985, 0.8317, 0.0142], ["N", 0.4993, 0.3353, 0.0142], ["N", 0.6711, 0.6696, 0.0151], ["N", 0.8339, 0.002, 0.0125], ["N", 0.6666, 0.1683, 0.0148], ["N", 0.8352, 0.5009, 0.0124], ["N", 0.0016, 0.8344, 0.0153], ["N", 0.9999, 0.3351, 0.0135], ["Ga", 0.1673, 0.667, 0.0552], ["Ga", 0.3332, 0.0004, 0.0547], ["Ga", 0.1671, 0.167, 0.0555], ["Ga", 0.3336, 0.5009, 0.0543], ["Ga", 0.4993, 0.8323, 0.055], ["Ga", 0.4994, 0.3335, 0.0554], ["Ga", 0.6674, 0.6671, 0.0556], ["Ga", 0.8333, 0.9997, 0.0549], ["Ga", 0.6665, 0.1665, 0.0558], ["Ga", 0.8343, 0.5006, 0.0549], ["Ga", 0.0005, 0.8333, 0.0558], ["Ga", 0.0003, 0.334, 0.0552], ["N", 0.0, 0.5, 0.0687], ["N", 0.1667, 0.8333, 0.0687], ["N", 0.0, 0.0, 0.0687], ["N", 0.1667, 0.3333, 0.0687], ["N", 0.3333, 0.6667, 0.0687], ["N", 0.3333, 0.1667, 0.0687], ["N", 0.5, 0.5, 0.0687], ["N", 0.6667, 0.8333, 0.0687], ["N", 0.5, 0.0, 0.0687], ["N", 0.6667, 0.3333, 0.0687], ["N", 0.8333, 0.6667, 0.0687], ["N", 0.8333, 0.1667, 0.0687], ["Ga", 0.0, 0.5, 0.1102], ["Ga", 0.1667, 0.8333, 0.1102], ["Ga", 0.0, 0.0, 0.1102], ["Ga", 0.1667, 0.3333, 0.1102], ["Ga", 0.3333, 0.6667, 0.1102], ["Ga", 0.3333, 0.1667, 0.1102], ["Ga", 0.5, 0.5, 0.1102], ["Ga", 0.6667, 0.8333, 0.1102], ["Ga", 0.5, 0.0, 0.1102], ["Ga", 0.6667, 0.3333, 0.1102], ["Ga", 0.8333, 0.6667, 0.1102], ["Ga", 0.8333, 0.1667, 0.1102], ["N", 0.1667, 0.6667, 0.1238], ["N", 0.3333, 1.0, 0.1238], ["N", 0.1667, 0.1667, 0.1238], ["N", 0.3333, 0.5, 0.1238], ["N", 0.5, 0.8333, 0.1238], ["N", 0.5, 0.3333, 0.1238], ["N", 0.6667, 0.6667, 0.1238], ["N", 0.8333, 1.0, 0.1238], ["N", 0.6667, 0.1667, 0.1238], ["N", 0.8333, 0.5, 0.1238], ["N", 0.0, 0.8333, 0.1238], ["N", 1.0, 0.3333, 0.1238], ["Ga", 0.1667, 0.6667, 0.1653], ["Ga", 0.3333, 1.0, 0.1653], ["Ga", 0.1667, 0.1667, 0.1653], ["Ga", 0.3333, 0.5, 0.1653], ["Ga", 0.5, 0.8333, 0.1653], ["Ga", 0.5, 0.3333, 0.1653], ["Ga", 0.6667, 0.6667, 0.1653], ["Ga", 0.8333, 1.0, 0.1653], ["Ga", 0.6667, 0.1667, 0.1653], ["Ga", 0.8333, 0.5, 0.1653], ["Ga", 0.0, 0.8333, 0.1653], ["Ga", 1.0, 0.3333, 0.1653], ["N", 0.0, 0.5, 0.1789], ["N", 0.1667, 0.8333, 0.1789], ["N", 0.0, 0.0, 0.1789], ["N", 0.1667, 0.3333, 0.1789], ["N", 0.3333, 0.6667, 0.1789], ["N", 0.3333, 0.1667, 0.1789], ["N", 0.5, 0.5, 0.1789], ["N", 0.6667, 0.8333, 0.1789], ["N", 0.5, 0.0, 0.1789], ["N", 0.6667, 0.3333, 0.1789], ["N", 0.8333, 0.6667, 0.1789], ["N", 0.8333, 0.1667, 0.1789], ["Ga", 0.0, 0.5, 0.2204], ["Ga", 0.1667, 0.8333, 0.2204], ["Ga", 0.0, 0.0, 0.2204], ["Ga", 0.1667, 0.3333, 0.2204], ["Ga", 0.3333, 0.6667, 0.2204], ["Ga", 0.3333, 0.1667, 0.2204], ["Ga", 0.5, 0.5, 0.2204], ["Ga", 0.6667, 0.8333, 0.2204], ["Ga", 0.5, 0.0, 0.2204], ["Ga", 0.6667, 0.3333, 0.2204], ["Ga", 0.8333, 0.6667, 0.2204], ["Ga", 0.8333, 0.1667, 0.2204], ["N", 0.1667, 0.6667, 0.2339], ["N", 0.3333, 1.0, 0.2339], ["N", 0.1667, 0.1667, 0.2339], ["N", 0.3333, 0.5, 0.2339], ["N", 0.5, 0.8333, 0.2339], ["N", 0.5, 0.3333, 0.2339], ["N", 0.6667, 0.6667, 0.2339], ["N", 0.8333, 1.0, 0.2339], ["N", 0.6667, 0.1667, 0.2339], ["N", 0.8333, 0.5, 0.2339], ["N", 0.0, 0.8333, 0.2339], ["N", 1.0, 0.3333, 0.2339], ["H", 0.3333, 1.0, 0.2556], ["H", 0.1667, 0.1667, 0.2556], ["H", 0.3333, 0.5, 0.2556], ["H", 0.5, 0.8333, 0.2556], ["H", 0.6667, 0.6667, 0.2556], ["H", 0.6667, 0.1667, 0.2556], ["H", 0.8333, 0.5, 0.2556], ["H", 0.0, 0.8333, 0.2556], ["H", 1.0, 0.3333, 0.2556], ["O", 0.3415, 0.0822, 0.82], ["O", 0.0475, 0.9973, 0.9642], ["O", 0.4975, 0.4943, 0.6316], ["O", 0.832, 0.4198, 0.7309], ["Ge", 0.2256, 0.6598, 0.8297], ["O", 0.5966, 0.5147, 0.8605], ["Ge", 0.3415, 0.8311, 0.6506], ["Ge", 0.8547, 0.8425, 0.6474], ["O", 0.0548, 0.3568, 0.7433], ["O", 0.8572, 0.8624, 0.9243], ["O", 0.8235, 0.2088, 0.9605], ["O", 0.0143, 0.09, 0.7231], ["O", 0.3611, 0.1381, 0.8786], ["O", 0.4132, 0.4545, 0.7321], ["Ge", 0.777, 0.8914, 0.8931], ["O", 0.674, 0.6213, 0.9133], ["Ge", 0.4899, 0.3461, 0.6457], ["Ge", 0.7301, 0.7351, 0.7081], ["O", 0.0757, 0.0768, 0.8608], ["O", 0.8674, 0.836, 0.6835], ["O", 0.0033, 0.3382, 0.9109], ["O", 0.3274, 0.194, 0.6317], ["O", 0.1353, 0.8888, 0.7241], ["Al", 0.1817, 0.6933, 0.9421], ["Ge", 0.9993, 0.336, 0.9467], ["O", 0.5966, 0.8937, 0.7833], ["O", 0.0528, 0.2059, 0.8089], ["Ge", 0.527, 0.5128, 0.8931], ["Al", 0.2219, 0.7907, 0.7166], ["Ge", 0.1883, 0.0606, 0.8852], ["O", 0.3161, 0.1679, 0.7224], ["O", 0.6352, 0.215, 0.8015], ["O", 0.1443, 0.062, 0.6772], ["Ge", 0.126, 0.4194, 0.6598], ["O", 0.3798, 0.7407, 0.8536], ["O", 0.6277, 0.3024, 0.9623], ["Ge", 0.8246, 0.0376, 0.7178], ["O", 0.1024, 0.6083, 0.8601], ["O", 0.7103, 0.8644, 0.633], ["Al", 0.9101, 0.746, 0.7925], ["Ge", 0.1467, 0.0413, 0.7128], ["O", 0.028, 0.4985, 0.9597], ["O", 0.7379, 0.9809, 0.6821], ["O", 0.8186, 0.8071, 0.7733], ["O", 0.5344, 0.0078, 0.9631], ["O", 0.1594, 0.7639, 0.8145], ["O", 0.1522, 0.9886, 0.9199], ["O", 0.1645, 0.2072, 0.9081], ["Al", 0.1648, 0.1406, 0.9429], ["O", 0.0645, 0.6313, 0.7142], ["O", 0.6445, 0.7986, 0.9627], ["O", 0.9646, 0.6639, 0.769], ["O", 0.816, 0.6481, 0.8215], ["Ge", 0.6852, 0.1829, 0.8347], ["O", 0.3063, 0.6741, 0.9608], ["Al", 0.0158, 0.8402, 0.9402], ["O", 0.4731, 0.2906, 0.773], ["Ge", 0.1927, 0.923, 0.8265], ["Ge", 0.934, 0.3509, 0.7191], ["O", 0.6128, 0.168, 0.9121], ["O", 0.0959, 0.5062, 0.6322], ["O", 0.5993, 0.8317, 0.8967], ["Ge", 0.04, 0.3334, 0.8282], ["O", 0.2768, 0.4827, 0.681], ["O", 0.8622, 0.0819, 0.7619], ["O", 1.0, 0.996, 0.6309], ["Ge", 0.7048, 0.6752, 0.842], ["O", 0.8631, 0.0762, 0.8912], ["O", 0.818, 0.1611, 0.6325], ["O", 0.5855, 0.7137, 0.8278], ["O", 0.5983, 0.0028, 0.8396], ["O", 0.9871, 0.3577, 0.683], ["O", 0.1386, 0.8053, 0.9623], ["O", 0.1416, 0.29, 0.6371], ["O", 0.042, 0.7068, 0.9163], ["O", 0.5577, 0.5138, 0.9629], ["O", 0.8184, 0.8112, 0.8661], ["O", 0.152, 0.4962, 0.8134], ["Ge", 0.4231, 0.849, 0.7704], ["O", 0.3941, 0.5493, 0.8967], ["Al", 0.1573, 0.1398, 0.6464], ["O", 0.4558, 0.3537, 0.6811], ["O", 0.5247, 0.9822, 0.6377], ["Al", 0.9964, 0.043, 0.826], ["Al", 0.5061, 0.3508, 0.9475], ["O", 0.3361, 0.2203, 0.9603], ["Ge", 0.3535, 0.2913, 0.7488], ["O", 0.8408, 0.6942, 0.6328], ["Al", 0.4203, 0.7185, 0.8895], ["Ge", 0.4649, 0.1491, 0.7909], ["Ge", 0.7725, 0.9284, 0.7822], ["Al", 0.0434, 0.2088, 0.7584], ["O", 0.3735, 0.7535, 0.8031], ["O", 0.2023, 0.2304, 0.7676], ["O", 0.5713, 0.6484, 0.6899], ["Ge", 0.7122, 0.7096, 0.945], ["O", 0.3329, 0.7669, 0.7409], ["O", 0.2218, 0.8627, 0.6329], ["O", 0.7939, 0.1754, 0.7178], ["O", 0.1101, 0.2772, 0.9617], ["O", 0.7213, 0.863, 0.7291], ["O", 0.7799, 0.6271, 0.7235], ["Ge", 0.0327, 0.2213, 0.8886], ["Al", 0.5343, 0.2281, 0.8876], ["Ge", 0.6957, 0.0125, 0.6495], ["O", 0.4095, 0.0005, 0.77], ["O", 0.8204, 0.9668, 0.8179], ["Ge", 0.9204, 0.6031, 0.7347], ["O", 0.3682, 0.7032, 0.6353], ["O", 0.1628, 0.8892, 0.8659], ["Ge", 0.1395, 0.7334, 0.8852], ["O", 0.8674, 0.2823, 0.8343], ["O", 0.641, 0.2689, 0.8593], ["O", 0.5084, 0.3546, 0.9101], ["O", 0.2804, 0.7398, 0.907], ["O", 0.3292, 0.8417, 0.6861], ["Al", 0.5307, 0.8347, 0.8256], ["O", 0.6194, 0.3124, 0.6345], ["Ge", 0.6456, 0.1606, 0.9465], ["O", 0.855, 0.7031, 0.962], ["O", 0.046, 0.9226, 0.8114], ["O", 0.1128, 0.3396, 0.8617], ["Ge", 0.4243, 0.4841, 0.6954]]}, "structure_after_r2scan": {"lattice_angstrom": [[9.567, 5.524, 0.0], [-9.567, 5.524, 0.0], [0.0, 0.0, 47.143]], "sites_fractional": [["Ga", 0.0101, 0.4965, 0.5987], ["Ga", 0.1735, 0.8331, 0.5955], ["Ga", 0.9978, 0.9951, 0.5917], ["Ga", 0.1643, 0.3289, 0.5971], ["Ga", 0.3339, 0.6656, 0.5967], ["Ga", 0.3368, 0.1675, 0.5921], ["Ga", 0.501, 0.5004, 0.5937], ["Ga", 0.6684, 0.8302, 0.5931], ["Ga", 0.505, 0.9997, 0.5963], ["Ga", 0.6641, 0.3309, 0.5968], ["Ga", 0.8362, 0.6653, 0.5945], ["Ga", 0.833, 0.165, 0.5941], ["N", 0.1676, 0.6641, 0.5819], ["N", 0.3407, 0.0018, 0.5814], ["N", 0.1658, 0.1652, 0.5812], ["N", 0.3293, 0.4968, 0.5826], ["N", 0.5024, 0.833, 0.5817], ["N", 0.5025, 0.3344, 0.58], ["N", 0.6688, 0.6657, 0.5805], ["N", 0.8333, 0.9986, 0.58], ["N", 0.6657, 0.1663, 0.5818], ["N", 0.8385, 0.496, 0.5844], ["N", 0.0063, 0.8319, 0.5809], ["N", 0.0012, 0.3297, 0.582], ["Ga", 0.1663, 0.6658, 0.5408], ["Ga", 0.3347, 0.9998, 0.5401], ["Ga", 0.1666, 0.1676, 0.5398], ["Ga", 0.332, 0.4996, 0.5408], ["Ga", 0.4998, 0.8334, 0.5403], ["Ga", 0.5012, 0.3339, 0.5395], ["Ga", 0.667, 0.6666, 0.5396], ["Ga", 0.833, 0.0002, 0.5393], ["Ga", 0.6656, 0.1665, 0.5405], ["Ga", 0.8346, 0.4987, 0.5416], ["Ga", 0.0013, 0.8326, 0.5398], ["Ga", 0.0006, 0.3336, 0.5407], ["N", 0.0, 0.5, 0.5265], ["N", 0.1667, 0.8333, 0.5265], ["N", 0.0, 0.0, 0.5265], ["N", 0.1667, 0.3333, 0.5265], ["N", 0.3333, 0.6667, 0.5265], ["N", 0.3333, 0.1667, 0.5265], ["N", 0.5, 0.5, 0.5265], ["N", 0.6667, 0.8333, 0.5265], ["N", 0.5, 0.0, 0.5265], ["N", 0.6667, 0.3333, 0.5265], ["N", 0.8333, 0.6667, 0.5265], ["N", 0.8333, 0.1667, 0.5265], ["Ga", 0.0, 0.5, 0.485], ["Ga", 0.1667, 0.8333, 0.485], ["Ga", 0.0, 0.0, 0.485], ["Ga", 0.1667, 0.3333, 0.485], ["Ga", 0.3333, 0.6667, 0.485], ["Ga", 0.3333, 0.1667, 0.485], ["Ga", 0.5, 0.5, 0.485], ["Ga", 0.6667, 0.8333, 0.485], ["Ga", 0.5, 0.0, 0.485], ["Ga", 0.6667, 0.3333, 0.485], ["Ga", 0.8333, 0.6667, 0.485], ["Ga", 0.8333, 0.1667, 0.485], ["N", 0.1667, 0.6667, 0.4714], ["N", 0.3333, 1.0, 0.4714], ["N", 0.1667, 0.1667, 0.4714], ["N", 0.3333, 0.5, 0.4714], ["N", 0.5, 0.8333, 0.4714], ["N", 0.5, 0.3333, 0.4714], ["N", 0.6667, 0.6667, 0.4714], ["N", 0.8333, 1.0, 0.4714], ["N", 0.6667, 0.1667, 0.4714], ["N", 0.8333, 0.5, 0.4714], ["N", 0.0, 0.8333, 0.4714], ["N", 1.0, 0.3333, 0.4714], ["Ga", 0.1667, 0.6667, 0.4299], ["Ga", 0.3333, 1.0, 0.4299], ["Ga", 0.1667, 0.1667, 0.4299], ["Ga", 0.3333, 0.5, 0.4299], ["Ga", 0.5, 0.8333, 0.4299], ["Ga", 0.5, 0.3333, 0.4299], ["Ga", 0.6667, 0.6667, 0.4299], ["Ga", 0.8333, 1.0, 0.4299], ["Ga", 0.6667, 0.1667, 0.4299], ["Ga", 0.8333, 0.5, 0.4299], ["Ga", 0.0, 0.8333, 0.4299], ["Ga", 1.0, 0.3333, 0.4299], ["N", 0.0, 0.5, 0.4163], ["N", 0.1667, 0.8333, 0.4163], ["N", 0.0, 0.0, 0.4163], ["N", 0.1667, 0.3333, 0.4163], ["N", 0.3333, 0.6667, 0.4163], ["N", 0.3333, 0.1667, 0.4163], ["N", 0.5, 0.5, 0.4163], ["N", 0.6667, 0.8333, 0.4163], ["N", 0.5, 0.0, 0.4163], ["N", 0.6667, 0.3333, 0.4163], ["N", 0.8333, 0.6667, 0.4163], ["N", 0.8333, 0.1667, 0.4163], ["Ga", 0.0, 0.5, 0.3748], ["Ga", 0.1667, 0.8333, 0.3748], ["Ga", 0.0, 0.0, 0.3748], ["Ga", 0.1667, 0.3333, 0.3748], ["Ga", 0.3333, 0.6667, 0.3748], ["Ga", 0.3333, 0.1667, 0.3748], ["Ga", 0.5, 0.5, 0.3748], ["Ga", 0.6667, 0.8333, 0.3748], ["Ga", 0.5, 0.0, 0.3748], ["Ga", 0.6667, 0.3333, 0.3748], ["Ga", 0.8333, 0.6667, 0.3748], ["Ga", 0.8333, 0.1667, 0.3748], ["N", 0.1667, 0.6667, 0.3612], ["N", 0.3333, 1.0, 0.3612], ["N", 0.1667, 0.1667, 0.3612], ["N", 0.3333, 0.5, 0.3612], ["N", 0.5, 0.8333, 0.3612], ["N", 0.5, 0.3333, 0.3612], ["N", 0.6667, 0.6667, 0.3612], ["N", 0.8333, 1.0, 0.3612], ["N", 0.6667, 0.1667, 0.3612], ["N", 0.8333, 0.5, 0.3612], ["N", 0.0, 0.8333, 0.3612], ["N", 1.0, 0.3333, 0.3612], ["H", 0.3333, 1.0, 0.3396], ["H", 0.1667, 0.1667, 0.3396], ["H", 0.3333, 0.5, 0.3396], ["H", 0.5, 0.8333, 0.3396], ["H", 0.6667, 0.6667, 0.3396], ["H", 0.6667, 0.1667, 0.3396], ["H", 0.8333, 0.5, 0.3396], ["H", 0.0, 0.8333, 0.3396], ["H", 1.0, 0.3333, 0.3396], ["Ga", 0.0035, 0.5054, 0.9999], ["Ga", 0.1629, 0.8329, 0.0003], ["Ga", 0.0002, 0.9991, 0.001], ["Ga", 0.163, 0.3309, 0.0002], ["Ga", 0.3304, 0.6701, 0.9972], ["Ga", 0.3301, 0.1706, 0.9999], ["Ga", 0.5038, 0.5064, 0.0006], ["Ga", 0.661, 0.8308, 0.0003], ["Ga", 0.4986, 0.9978, 0.0008], ["Ga", 0.6623, 0.3335, 0.0019], ["Ga", 0.8348, 0.6715, 0.0009], ["Ga", 0.8286, 0.1682, 0.0013], ["N", 0.1649, 0.6682, 0.0144], ["N", 0.3318, 0.0032, 0.0122], ["N", 0.1653, 0.1684, 0.0144], ["N", 0.3313, 0.5007, 0.0117], ["N", 0.4962, 0.8316, 0.014], ["N", 0.4969, 0.3345, 0.0142], ["N", 0.6687, 0.6691, 0.015], ["N", 0.8315, 0.0019, 0.0123], ["N", 0.6648, 0.1684, 0.0146], ["N", 0.8329, 0.5008, 0.0123], ["N", 0.9993, 0.8344, 0.0152], ["N", 0.9976, 0.3349, 0.0133], ["Ga", 0.1671, 0.6671, 0.055], ["Ga", 0.3329, 0.0004, 0.0545], ["Ga", 0.1669, 0.1671, 0.0554], ["Ga", 0.3331, 0.5009, 0.0541], ["Ga", 0.4989, 0.8323, 0.0549], ["Ga", 0.499, 0.3334, 0.0553], ["Ga", 0.6672, 0.667, 0.0556], ["Ga", 0.8329, 0.9997, 0.0547], ["Ga", 0.6662, 0.1666, 0.0557], ["Ga", 0.834, 0.5007, 0.0547], ["Ga", 0.0002, 0.8333, 0.0556], ["Ga", 0.0, 0.334, 0.0551], ["N", 0.0, 0.5, 0.0687], ["N", 0.1667, 0.8333, 0.0687], ["N", 0.0, 0.0, 0.0687], ["N", 0.1667, 0.3333, 0.0687], ["N", 0.3333, 0.6667, 0.0687], ["N", 0.3333, 0.1667, 0.0687], ["N", 0.5, 0.5, 0.0687], ["N", 0.6667, 0.8333, 0.0687], ["N", 0.5, 0.0, 0.0687], ["N", 0.6667, 0.3333, 0.0687], ["N", 0.8333, 0.6667, 0.0687], ["N", 0.8333, 0.1667, 0.0687], ["Ga", 0.0, 0.5, 0.1102], ["Ga", 0.1667, 0.8333, 0.1102], ["Ga", 0.0, 0.0, 0.1102], ["Ga", 0.1667, 0.3333, 0.1102], ["Ga", 0.3333, 0.6667, 0.1102], ["Ga", 0.3333, 0.1667, 0.1102], ["Ga", 0.5, 0.5, 0.1102], ["Ga", 0.6667, 0.8333, 0.1102], ["Ga", 0.5, 0.0, 0.1102], ["Ga", 0.6667, 0.3333, 0.1102], ["Ga", 0.8333, 0.6667, 0.1102], ["Ga", 0.8333, 0.1667, 0.1102], ["N", 0.1667, 0.6667, 0.1238], ["N", 0.3333, 1.0, 0.1238], ["N", 0.1667, 0.1667, 0.1238], ["N", 0.3333, 0.5, 0.1238], ["N", 0.5, 0.8333, 0.1238], ["N", 0.5, 0.3333, 0.1238], ["N", 0.6667, 0.6667, 0.1238], ["N", 0.8333, 1.0, 0.1238], ["N", 0.6667, 0.1667, 0.1238], ["N", 0.8333, 0.5, 0.1238], ["N", 0.0, 0.8333, 0.1238], ["N", 1.0, 0.3333, 0.1238], ["Ga", 0.1667, 0.6667, 0.1653], ["Ga", 0.3333, 1.0, 0.1653], ["Ga", 0.1667, 0.1667, 0.1653], ["Ga", 0.3333, 0.5, 0.1653], ["Ga", 0.5, 0.8333, 0.1653], ["Ga", 0.5, 0.3333, 0.1653], ["Ga", 0.6667, 0.6667, 0.1653], ["Ga", 0.8333, 1.0, 0.1653], ["Ga", 0.6667, 0.1667, 0.1653], ["Ga", 0.8333, 0.5, 0.1653], ["Ga", 0.0, 0.8333, 0.1653], ["Ga", 1.0, 0.3333, 0.1653], ["N", 0.0, 0.5, 0.1789], ["N", 0.1667, 0.8333, 0.1789], ["N", 0.0, 0.0, 0.1789], ["N", 0.1667, 0.3333, 0.1789], ["N", 0.3333, 0.6667, 0.1789], ["N", 0.3333, 0.1667, 0.1789], ["N", 0.5, 0.5, 0.1789], ["N", 0.6667, 0.8333, 0.1789], ["N", 0.5, 0.0, 0.1789], ["N", 0.6667, 0.3333, 0.1789], ["N", 0.8333, 0.6667, 0.1789], ["N", 0.8333, 0.1667, 0.1789], ["Ga", 0.0, 0.5, 0.2204], ["Ga", 0.1667, 0.8333, 0.2204], ["Ga", 0.0, 0.0, 0.2204], ["Ga", 0.1667, 0.3333, 0.2204], ["Ga", 0.3333, 0.6667, 0.2204], ["Ga", 0.3333, 0.1667, 0.2204], ["Ga", 0.5, 0.5, 0.2204], ["Ga", 0.6667, 0.8333, 0.2204], ["Ga", 0.5, 0.0, 0.2204], ["Ga", 0.6667, 0.3333, 0.2204], ["Ga", 0.8333, 0.6667, 0.2204], ["Ga", 0.8333, 0.1667, 0.2204], ["N", 0.1667, 0.6667, 0.2339], ["N", 0.3333, 1.0, 0.2339], ["N", 0.1667, 0.1667, 0.2339], ["N", 0.3333, 0.5, 0.2339], ["N", 0.5, 0.8333, 0.2339], ["N", 0.5, 0.3333, 0.2339], ["N", 0.6667, 0.6667, 0.2339], ["N", 0.8333, 1.0, 0.2339], ["N", 0.6667, 0.1667, 0.2339], ["N", 0.8333, 0.5, 0.2339], ["N", 0.0, 0.8333, 0.2339], ["N", 1.0, 0.3333, 0.2339], ["H", 0.3333, 1.0, 0.2556], ["H", 0.1667, 0.1667, 0.2556], ["H", 0.3333, 0.5, 0.2556], ["H", 0.5, 0.8333, 0.2556], ["H", 0.6667, 0.6667, 0.2556], ["H", 0.6667, 0.1667, 0.2556], ["H", 0.8333, 0.5, 0.2556], ["H", 0.0, 0.8333, 0.2556], ["H", 1.0, 0.3333, 0.2556], ["O", 0.335, 0.0763, 0.8196], ["O", 0.0405, 0.9963, 0.9637], ["O", 0.5011, 0.492, 0.6318], ["O", 0.8239, 0.399, 0.7329], ["Ge", 0.2165, 0.6573, 0.8295], ["O", 0.5845, 0.5092, 0.8609], ["Ge", 0.3375, 0.8207, 0.6509], ["Ge", 0.8506, 0.8376, 0.6485], ["O", 0.042, 0.3411, 0.7484], ["O", 0.8483, 0.8607, 0.9241], ["O", 0.8188, 0.2091, 0.9601], ["O", 0.0155, 0.0739, 0.7163], ["O", 0.3492, 0.139, 0.878], ["O", 0.3926, 0.435, 0.7324], ["Ge", 0.7667, 0.8892, 0.893], ["O", 0.6655, 0.6163, 0.9134], ["Ge", 0.4862, 0.3406, 0.646], ["Ge", 0.7257, 0.717, 0.7088], ["O", 0.0639, 0.0731, 0.8601], ["O", 0.8635, 0.8094, 0.6838], ["O", 0.9947, 0.3377, 0.9106], ["O", 0.3246, 0.1934, 0.6309], ["O", 0.1274, 0.8695, 0.7237], ["Al", 0.1747, 0.6932, 0.9417], ["Ge", 0.995, 0.3363, 0.9464], ["O", 0.5897, 0.8881, 0.7832], ["O", 0.036, 0.2057, 0.8085], ["Ge", 0.5165, 0.5098, 0.8935], ["Al", 0.2121, 0.7712, 0.7167], ["Ge", 0.1762, 0.0558, 0.8844], ["O", 0.3084, 0.1501, 0.723], ["O", 0.6288, 0.2016, 0.8012], ["O", 0.1618, 0.0408, 0.6749], ["Ge", 0.1154, 0.4079, 0.6614], ["O", 0.3688, 0.732, 0.8536], ["O", 0.622, 0.3008, 0.9621], ["Ge", 0.837, 0.0244, 0.7178], ["O", 0.0911, 0.6048, 0.86], ["O", 0.706, 0.8573, 0.6329], ["Al", 0.8958, 0.7284, 0.793], ["Ge", 0.144, 0.0221, 0.7109], ["O", 0.0238, 0.4986, 0.9595], ["O", 0.7698, 0.9834, 0.6798], ["O", 0.7854, 0.7718, 0.7757], ["O", 0.5313, 0.0073, 0.9628], ["O", 0.1503, 0.7603, 0.8141], ["O", 0.1439, 0.9857, 0.9193], ["O", 0.1511, 0.2019, 0.9078], ["Al", 0.1587, 0.1379, 0.9422], ["O", 0.0559, 0.6104, 0.7153], ["O", 0.6366, 0.7952, 0.9627], ["O", 0.9537, 0.6495, 0.7697], ["O", 0.8139, 0.6421, 0.8241], ["Ge", 0.6695, 0.1712, 0.8355], ["O", 0.3007, 0.676, 0.9604], ["Al", 0.0086, 0.8386, 0.9399], ["O", 0.4672, 0.2807, 0.7723], ["Ge", 0.1832, 0.9201, 0.8255], ["Ge", 0.9253, 0.3274, 0.7222], ["O", 0.6023, 0.1668, 0.9118], ["O", 0.075, 0.4927, 0.6349], ["O", 0.589, 0.8278, 0.897], ["Ge", 0.0253, 0.3334, 0.8296], ["O", 0.2737, 0.4818, 0.6805], ["O", 0.8768, 0.0564, 0.7617], ["O", 0.995, 0.9933, 0.6319], ["Ge", 0.6968, 0.6695, 0.8425], ["O", 0.8514, 0.0739, 0.8912], ["O", 0.8128, 0.1571, 0.6324], ["O", 0.578, 0.7075, 0.828], ["O", 0.5841, 0.992, 0.8406], ["O", 0.9838, 0.3337, 0.6863], ["O", 0.1327, 0.8053, 0.9621], ["O", 0.1382, 0.2835, 0.6381], ["O", 0.0327, 0.7046, 0.9163], ["O", 0.5507, 0.5107, 0.9629], ["O", 0.8083, 0.8079, 0.8664], ["O", 0.1334, 0.4919, 0.8133], ["Ge", 0.4155, 0.8393, 0.7702], ["O", 0.3839, 0.5465, 0.8977], ["Al", 0.1563, 0.1326, 0.6474], ["O", 0.4398, 0.3402, 0.681], ["O", 0.5234, 0.9724, 0.6386], ["Al", 0.9847, 0.0367, 0.8256], ["Al", 0.4995, 0.3486, 0.9473], ["O", 0.3297, 0.217, 0.9601], ["Ge", 0.3392, 0.2725, 0.7489], ["O", 0.8402, 0.6939, 0.6322], ["Al", 0.4099, 0.715, 0.8897], ["Ge", 0.4586, 0.1399, 0.7902], ["Ge", 0.7609, 0.91, 0.7819], ["Al", 0.0391, 0.2108, 0.7688], ["O", 0.3641, 0.745, 0.8031], ["O", 0.1915, 0.207, 0.7691], ["O", 0.5647, 0.6333, 0.6912], ["Ge", 0.7059, 0.7088, 0.9445], ["O", 0.3271, 0.7533, 0.7409], ["O", 0.224, 0.8591, 0.6326], ["O", 0.7887, 0.1507, 0.7205], ["O", 0.1059, 0.2778, 0.9614], ["O", 0.7204, 0.8503, 0.7283], ["O", 0.7701, 0.6038, 0.7237], ["Ge", 0.0208, 0.2182, 0.8885], ["Al", 0.522, 0.2261, 0.8872], ["Ge", 0.6974, 0.007, 0.65], ["O", 0.3993, 0.9887, 0.77], ["O", 0.8107, 0.96, 0.8174], ["Ge", 0.9117, 0.5828, 0.7356], ["O", 0.3583, 0.6908, 0.6348], ["O", 0.1532, 0.8866, 0.8654], ["Ge", 0.1284, 0.7305, 0.8849], ["O", 0.8527, 0.2632, 0.8383], ["O", 0.6243, 0.2624, 0.8584], ["O", 0.4973, 0.351, 0.9101], ["O", 0.2703, 0.7379, 0.9066], ["O", 0.3206, 0.8223, 0.6863], ["Al", 0.5211, 0.8265, 0.8257], ["O", 0.6145, 0.3051, 0.6346], ["Ge", 0.6402, 0.1602, 0.9459], ["O", 0.8489, 0.7028, 0.9618], ["O", 0.0356, 0.9183, 0.8106], ["O", 0.1069, 0.3357, 0.8615], ["Ge", 0.413, 0.4721, 0.696]]}, "definitions": "The barrier for holes is the channel's valence edge less the insulator's, and that for electrons is the insulator's conduction edge less the channel's. By our own rule, the glass's valence edge passes over one filled level for every 20 anions, which in oxides usually puts it 0.2 to 0.7 eV under the highest, and with nitrogen can put it further. Its conduction edge passes over up to as many empty levels that are spread over fewer than ten atoms.", "run_times": ["r²SCAN and HSE06 on the channel's crystal (4 atoms): 11 s on 16 vCPUs (Intel Xeon).", "melt, quench and vibrations of the glass with PET-MAD, 6 runs (114 atoms): 1,152 to 2,386 s each on 4 vCPUs (AMD EPYC, Intel Xeon).", "r²SCAN relaxation of the glass in the DFT code, 6 runs (114 atoms): 178 to 1,010 s each on 16 vCPUs (Intel Xeon).", "levels of the glass in the DFT code, once with HSE06 and twice with dielectric-dependent PBE0, 6 runs (114 atoms): 486 to 1,150 s each on 16 vCPUs (AMD EPYC, Intel Xeon).", "melt and quench of the insulator on the channel with PET-MAD, 10 runs (291 atoms): 1,001 to 6,511 s each on 16 vCPUs (AMD EPYC, Intel Xeon).", "r²SCAN relaxation of the stack in the DFT code, 10 runs (381 atoms): 354 to 952 s each on 16 vCPUs (AMD EPYC, Intel Xeon)."]}